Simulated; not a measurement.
{"formula": "Rh3PdPt12", "space_group": "P4/mmm", "property": "relaxed structure and formation energy", "method": {"name": "r²SCAN", "program": "dft", "known_error": "On alloys and other crystals with few anions or none in our tests, it missed measured formation enthalpies by 0.05 eV per atom and volumes by 1.5% on average. Its competing phases and elements may have used any of our builds. Put on one zero, their energies agreed within 0.13 meV per atom in nine of ten, but about one magnetic run in fifty ended in another state."}, "notes": ["A learned potential took the relaxation's first steps, and DFT finished it. No distortion of lower symmetry was looked for, except any that an order of spins or orbitals brings, so the crystal may be unstable against one.", "The hull is built from a list of measured and predicted phases of these elements, in the same method. Most of those were relaxed by a learned potential and then loosely by DFT, which in a few left the potential's cell as it was.", "In our tests the cohesive energies of 22 transition metals missed by 0.4 eV per atom on average, and a compound carries its elements' errors in proportion.", "The states at the Fermi level are averaged over about 0.1 eV.", "A label such as Rh1 counts that element's sites, in the structure's order.", "The formation energy is relative to fcc Rh, fcc Pd (ferromagnetic in r²SCAN, unlike the real metal; the moments lower that metal by about 10 meV per Pd atom) and fcc Pt.", "Our list of phases has no other structure of this formula, so none was compared.", "The calculation leaves out spin–orbit coupling, which is strong on Rh, and can change or remove the moments, and with them the order and any gap.", "r²SCAN can give a metal moments that are too large, or that the real one lacks, and can choose the wrong order."], "structure": {"cell": {"a": 3.915, "c": 15.68}, "sites": [["Rh", "1a", 0, 0, 0], ["Rh", "2g", 0, 0, 0.2488], ["Pd", "1b", 0, 0, 0.5], ["Pt", "1c", 0.5, 0.5, 0], ["Pt", "1d", 0.5, 0.5, 0.5], ["Pt", "2h", 0.5, 0.5, 0.249], ["Pt", "4i", 0, 0.5, 0.1245], ["Pt", "4i", 0, 0.5, 0.3729]], "relaxed_in": "r²SCAN", "before_relaxation": {"source": "a calculated one from the Alexandria database", "space_group": "P4/mmm", "cell": {"a": 3.944, "c": 15.798}, "sites": [["Rh", "1a", 0, 0, 0], ["Rh", "2g", 0, 0, 0.2485], ["Pd", "1b", 0, 0, 0.5], ["Pt", "1c", 0.5, 0.5, 0], ["Pt", "1d", 0.5, 0.5, 0.5], ["Pt", "2h", 0.5, 0.5, 0.2495], ["Pt", "4i", 0, 0.5, 0.1247], ["Pt", "4i", 0, 0.5, 0.3735]]}}, "values": {"formation_energy_eV_per_atom": -0.023, "energy_above_hull_meV_per_atom": 6, "cohesive_energy_eV_per_atom": 5.56, "band_gap_eV": 0.0, "states_at_fermi_level_per_eV_per_atom": 1.27, "unenhanced_sommerfeld_coefficient_mJ_per_K2_per_mol_of_atoms": 3.0, "density_g_per_cm3": 19.04, "volume_Å3_per_atom": 15.02, "magnetic_order": "ferromagnetic", "kind_of_order_is_decided_in_this_method": true, "net_moment_μB_per_formula_unit": 7.87, "dimensions_of_bonding": 3, "is_polar": false, "nearest_neighbours_Å": {"Pt–Pt": 2.76, "Rh–Pt": 2.76, "Pd–Pt": 2.77}, "neighbours": {"Rh1 and Rh2": "12 Pt at 2.76 to 2.77 Å [cuboctahedron]", "Pd": "12 Pt (4 at 2.77 and 8 at 2.79 Å) [cuboctahedron]", "Pt1, Pt3 and Pt4": "8 Pt at 2.76 to 2.77 Å and 4 Rh at 2.76 to 2.77 Å [cuboctahedron]", "Pt2": "4 Pd at 2.77 Å and 8 Pt at 2.79 Å [cuboctahedron]", "Pt5": "8 Pt (2 at 2.76, 4 at 2.77 and 2 at 2.79 Å), 2 Rh at 2.76 Å and 2 Pd at 2.79 Å [cuboctahedron]"}, "shortest_distances_of_other_pairs_Å": {"Rh–Rh": 3.9, "Pd–Pd": 3.92, "Rh–Pd": 3.94}, "lowest_mixture_of_other_formulas": [{"formula": "RhPt3", "space_group": "I4/mmm", "share_of_atoms": 0.5, "formation_energy_eV_per_atom": -0.025, "structure_is_from": "the Materials Project"}, {"formula": "RhPdPt6", "space_group": "P4/mmm", "share_of_atoms": 0.5, "formation_energy_eV_per_atom": -0.033, "structure_is_from": "Alexandria"}], "energy_above_that_mixture_meV_per_atom": 6}, "notes_on_the_results": {"notes": ["Its bands and formation energy have no values with spin–orbit coupling, since the further runs for that didn't find the crystal's magnetic state again. Those runs have no gap, with the coupling or without it."]}, "run_times": {"relaxation_and_ground_state": ["The learned potential PET-MAD, first guess at the structure, which DFT may not use (16 atoms): 9 s on 4 vCPUs (Intel Xeon).", "r²SCAN single point, 3 runs (16 atoms): from 21 s (32 k-points, spin-polarised) to 76 s (200 k-points, spin-polarised, light settings) on 4 vCPUs (Intel Xeon), summing to 2.0 min.", "r²SCAN single point, 67 runs (spin-polarised): from 9 s (16 atoms, 243 k-points, light settings) to 7.7 min (32 atoms, 100 k-points, light settings) on 16 vCPUs, summing to 45 min.", "r²SCAN relaxation, 3 runs (16 atoms, spin-polarised): from 25 s (196 k-points, 4 steps) to 2.8 min (864 k-points, 5 steps) on 16 vCPUs, summing to 3.6 min.", "r²SCAN single point, 10 runs (spin-polarised, light settings): from 39 s (16 atoms, 243 k-points) to 13 min (32 atoms, 100 k-points) on 16 vCPUs, summing to 52 min.", "r²SCAN single point with band energies (16 atoms, 864 k-points, bands at 111 k-points, spin-polarised): 42 s on 16 vCPUs (AMD EPYC).", "r²SCAN single point with density of states (16 atoms, 98 k-points, 784-point k-mesh for the density of states, spin-polarised): 33 s on 16 vCPUs (Intel Xeon).", "r²SCAN+SOC single point with density of states (16 atoms, 98 k-points, 784-point k-mesh for the density of states): 2.1 min on 16 vCPUs (Intel Xeon).", "Together these used 28 vCPU-hours."]}}